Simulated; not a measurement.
{"title": "H• breaking the Si–Ge back bond of (*Ge)₂SiF₂, from the Si side, on Si₀.₅Ge₀.₅(100)-(2×1), with one F on each dimer atom (after 1 F₂), at site 4", "sort": "a radical's attack on a back bond", "process": "chemical etching, by neutral molecules or atoms in a vacuum, with no ions, light or solvent", "equation": "(*Ge)₂SiF₂ + H(g) → (*Ge)SiHF₂ + *Ge•", "notation": "A star marks an atom that is bound to the rest of the solid, a dot a dangling bond, and (g) one molecule or atom in the gas.", "surface": "Si₀.₅Ge₀.₅(100)-(2×1), with one F on each dimer atom. It was made from the H-ended face, with F in place of each H. The surface had already been through (*Ge)₂(*GeF)SiF + F₂(g) → (*Ge)₂SiF₂ + *GeF₂. Each earlier step gave the lowest such product that a search found, whatever its barrier.", "molecules": ["H, hydrogen atom"], "series": [{"series": "A radical breaks one of a surface atom's bonds (the surface: Si₀.₅Ge₀.₅(100)-(2×1), with one F on each dimer atom; the site: 4; the bond: to *Ge (a back bond); the atom's end groups: F₂; the atom's bonds to the solid: 2; the atom that the radical attacks: the reacting one; the earlier steps: 1 × F₂)", "what_changes": "the etchant", "here": "H"}, {"series": "A radical breaks one of a surface atom's bonds (the etchant: H; the atom's end groups: F₂; the atom's bonds to the solid: 2; the atom that the radical attacks: the reacting one; the earlier steps: 1 × F₂; the kind of bond: one to the solid)", "what_changes": "the surface and its site, and where an atom has unlike bonds the one that breaks", "here": "Si₀.₅Ge₀.₅(100)-(2×1), with one F on each dimer atom; site 4; (*Ge)₂SiF₂; bond to *Ge (a back bond)"}, {"series": "A radical breaks one of a surface atom's bonds (the etchant: H; the surface: Si₀.₅Ge₀.₅(100)-(2×1), with one F on each dimer atom; the site: 4; the atom's end groups at first: F; the atom that the radical attacks: the reacting one; the kind of bond: one to the solid; the earlier steps' gas: F₂)", "what_changes": "the number of earlier steps on that atom, and where an atom has unlike bonds the one that breaks", "here": "1, (*Ge)₂SiF₂, bond to *Ge (a back bond)"}, {"series": "A radical breaks one of a surface atom's bonds (the etchant: H; the surface: Si₀.₅Ge₀.₅(100)-(2×1), with one X on each dimer atom; the site: atom 53, (*Ge)₂SiX₂; the bond: to *Ge (a back bond); the atom's end groups: X₂; the atom's bonds to the solid: 2; the atom that the radical attacks: the reacting one; the earlier steps: 1 × X₂)", "what_changes": "the halogen X", "here": "F"}], "method": {"slab": "The slab was cut from the bulk crystal, with 7 atomic layers and an H-capped back. The lowest 2 layers and their H are held. For this record DFT relaxed all but the 32 held atoms of the slab's 82 (Ge₂₈Si₂₈H₁₆F₁₀), in a periodic cell of 11.07 by 11.07 Å at 90° (1.22 nm²) that is 25 Å high.", "dft": "Plane-wave PAW DFT, with a cutoff of 570 eV (around which the plane waves fade out), a 2×2 mesh of k-points shifted from Γ by 0.5 and 0.5 of a step, Gaussian smearing of 0.01 eV and a dipole correction. Each gas is one molecule in a box, at the same cutoff. Structures were converged on r²SCAN+rVV10's own forces, to 0.03 eV/Å unless a doubt says otherwise, by our optimiser, in which a learned potential only chooses the next point. Each energy is then a single point with a search for lower electronic states, magnetic ones included. The values in HSE06-D3(BJ), rev-vdW-DF2 and RPBE are such single points on r²SCAN+rVV10's structures, and not those methods' own minima or saddles. RPBE has no dispersion term, so can put a state that dispersion binds, as it does a large adsorbed molecule, far too high.", "search": "Paths were searched with the potential PET-MAD (PET-MAD-S 1.6, learned from r²SCAN without spin), with D3(BJ) added. From 2 choices of reacting atoms it relaxed 80 poses with the bonds half made, tried to climb from 7 of them to saddles, and drove the bonds from 26 other starts, and found 3 paths, repeats included. The lowest paths, if any, were then tried in DFT. A lower path, or another reaction altogether, may exist. Any barrier between the gas and the path's start wasn't searched for in DFT. Beside those counts, a second search from 26 new starts, with another learned potential, offered DFT no further path. Paths that begin after some other reaction were refused. The lowest product was also sought by a second search, from new starts. Products with no other broken bond were also sought from every side of the bond. The searches for paths gave DFT none of this step. In a further try DFT led the etchant to the bond along 5 open lines, which PET-MAD had helped to choose. On a line, one of the etchant's atoms was held near points 0.2 Å apart while the rest relaxed roughly, and was then let go. Saddles were sought freely from the humps of any line that ended as asked. Of 5 starts, 5 gave the step's new bonds with no other change, and none took the etchant to another atom or bond. The path that is given came from that try.", "zero_point_terms": "They are harmonic, from the vibrations of 9 atoms at and around the reacting bonds, with all the others held.", "warnings": "The optimiser's points go through the program's interface for dynamics, which can warn of a trajectory's energy whenever the search jumps to an unrelated structure. A real change of electronic state at a given structure shows against its single point, and is then listed as a doubt."}, "known_errors": ["For five abstractions of H from silanes and germane by H or Br atoms in the gas, whose measured activation energies are 0.03 to 0.22 eV, r²SCAN+rVV10 and HSE06-D3(BJ) gave no barrier, and CCSD(T) on r²SCAN+rVV10's paths was 67% too low, so all missed our mark. The highest step of one atom's removal didn't predict the measured activation energies of eight whole etches of Si and SiO₂, and missed our mark. Three of those, all by halogens or their atoms, had a stage for which no path to a stable product was found, and the other five were off by 0.8 eV on average (about 80%).", "In a random 44 steps with a whole barrier, a harder search from another seed moved that by a mean 0.04 eV (3%), and lowered no highest saddle by over 0.05 eV, but in two it found only a barrier 0.3 or 0.5 eV (5 or 48%) higher. Of eight with a partial or stray path, it lowered one by 1.05 eV (75% of those barriers' mean). Of 11 with no barrier, it gave a saddle in one. ", "Energies are electronic ones, extrapolated to no smearing, with no zero-point, thermal or entropy terms and no spin–orbit coupling. They hold for this slab and coverage, and the slab's size wasn't varied for this case.", "A surface that earlier steps prepared may not be in its lowest form. "], "doubts": ["Semilocal DFT spreads an unpaired electron too widely, which usually lowers a radical's barriers, and can remove them.", "The alloy is one random arrangement, with each layer half Ge and every dimer Si–Ge, whereas Ge gathers at a real face.", "Some of these results are doubtful; see the notes after them."], "reacting_bonds": {"mechanism_searched": "The radical binds to the reacting Si atom, and the bond parts. An attack on the bond's other atom is another step.", "site_and_mechanism": "directly", "bonds_to_form": ["Si53–H83"], "bonds_to_break": ["Si53–Ge45"]}, "outcome": "No barrier was found along this path. DFT followed it to the reacted state. It starts 0.06 eV below the reactants apart, with the gas's nearest atom 2.6 Å from one of the surface's. The etchant was led in along one line, and was let go 1.6 Å from the atom at which it was aimed. From any point to a later one the energy rose by no more than 0.01 eV. A free etchant may well be drawn to another atom first.", "values": [{"quantity": "barrier from the path's start to its end", "definition": "No saddle was found, in r²SCAN+rVV10. The other methods didn't test that.", "eV": {"r²SCAN+rVV10": 0.0}}, {"quantity": "reaction energy", "definition": "The energy of the path's end less that of the reactants apart. It's negative where the step releases energy. The product is the minimum in which this path ends, and may not be the lowest.", "eV": {"r²SCAN+rVV10": -1.47, "HSE06-D3(BJ)": -1.37, "RPBE": -1.55}, "zero_point_term_to_add_eV": {"r²SCAN+rVV10": 0.21}}, {"quantity": "reaction energy to the lowest product found", "definition": "The same equation's energy, to the lowest product of a separate search over sites and conformers, which a learned potential proposed and DFT relaxed. No path to that product was calculated. This case's series take this value. Its route or site: directly. In it Ge45 is bonded to Si37, Si40 and Ge52; Si53 is bonded to H83, F81, F77 and Ge46; H83 is bonded to Si53.", "eV": {"r²SCAN+rVV10": -1.54, "HSE06-D3(BJ)": -1.44, "RPBE": -1.61}}], "notes": ["RPBE's values are less sure, since the program warned of the path's end (changed spin)."], "states": {"about": "All of these are r²SCAN+rVV10's, unless a key names another method. An atom's number is its place in the cell, and a bonded neighbour is any atom within about 1.3 times the sum of the covalent radii, which at a saddle can be a mere contact. Energies count from the surface before the step, with any arriving gas far away. Stiff vibrations are the harmonic ones above 1300 cm⁻¹, of the atoms around the reacting bonds alone. Bader's charges are left out where their basins were doubtful, and on a slab with covalent bonds between like atoms, where their signs can mislead. Löwdin's are on another scale, and are too positive by the electrons that their orbitals miss, as their mean shows. Atoms' moments are Hirshfeld's. A slab's gap and edges are those of the whole thin slab at its k-points, surface states and underside included, so they aren't the material's own. Those points omit Γ, so they can overstate even the slab's gap, and serve only to compare states. The dipole is the whole cell's, and is positive where its positive end is on top.", "in_order": [{"state": "the surface before the step", "is": "a minimum", "lengths_Å": {"Si53–Ge45": 2.37}, "bonded_neighbours_Å": {"Ge45": "Si53 2.37, Si37 2.40, Si40 2.41, Ge52 2.45", "Si53": "F81 1.58, F77 1.59, Ge46 2.37, Ge45 2.37"}, "loewdin_charges_e": {"Ge45": -0.18, "Si53": 1.31, "mean of all atoms": 0.04}, "gap_eV": {"r²SCAN+rVV10": 1.4, "HSE06-D3(BJ)": 1.83}, "band_edges_from_the_vacuum_eV": {"r²SCAN+rVV10": {"highest_filled": -7.02, "lowest_empty": -5.62}, "HSE06-D3(BJ)": {"highest_filled": -7.37, "lowest_empty": -5.55}}, "dipole_e_Å": -1.41}, {"state": "the arriving gas", "is": "an atom of H", "bonded_neighbours_Å": {"H83": "none"}, "loewdin_charges_e": {"H83": 0.0, "mean of all atoms": 0.0}, "moments_muB": {"molecule": 1.0, "H83": 1.0}}, {"state": "the path's start", "is": "no minimum, but the outer end of the line along which the etchant was led", "energy_eV": -0.06, "lengths_Å": {"Si53–H83": 3.33, "Si53–Ge45": 2.37}}, {"state": "the path's end", "is": "a minimum", "energy_eV": -1.47, "lengths_Å": {"Si53–H83": 1.47, "Si53–Ge45": 3.63}, "stiff_vibrations_per_cm": [2271], "bonded_neighbours_Å": {"Ge45": "Si37 2.39, Si40 2.41, Ge52 2.45", "Si53": "H83 1.47, F81 1.57, F77 1.59, Ge46 2.41", "H83": "Si53 1.47"}, "loewdin_charges_e": {"Ge45": -0.06, "Si53": 1.42, "H83": -0.09, "mean of all atoms": 0.04}, "moments_muB": {"cell": 1.0, "Ge45": 0.46}, "gap_eV": {"r²SCAN+rVV10": 0.53, "HSE06-D3(BJ)": 0.87}, "dipole_e_Å": -1.34}]}, "structures": {"about": "Positions in Å of the reacting groups and the atoms that hold them, with the vacuum along +z. The minima and saddles are r²SCAN+rVV10's. The slab is periodic in its plane, so two bonded atoms may be printed a cell apart.", "the path's start": "Si37 8.32 5.56 12.41; Si40 11.09 2.74 12.52; Ge45 9.66 4.17 13.83; Ge46 12.40 6.96 13.93; Ge52 7.77 3.32 15.13; Si53 11.14 5.42 15.20; F77 12.18 4.37 15.79; F81 10.39 6.08 16.42; H83 10.74 3.27 17.71", "the path's end": "Si37 8.30 5.56 12.38; Si40 11.11 2.76 12.53; Ge45 9.69 4.23 13.80; Ge46 12.34 6.90 14.03; Ge52 7.82 3.39 15.13; Si53 11.88 5.90 16.17; F77 13.33 5.26 16.37; F81 11.71 7.05 17.22; H83 10.89 4.84 16.39"}, "notes_on_the_results": {"doubts": ["The program warned of the electronic state or energy of the lowest product (changed spin).", "The program warned of the lowest product in RPBE (changed spin).", "The program warned of the electronic state or energy of the path's end (changed spin)."]}, "run_times": ["r²SCAN+rVV10 relaxation, with the learned potential PET-MAD choosing the steps, 11 runs (80 to 83 atoms): 41 to 864 s each on 16 vCPUs (AMD EPYC, AMD EPYC 9755, Intel Xeon).", "r²SCAN+rVV10 single point, with a search for lower electronic states, 13 runs (80 to 83 atoms): 64 to 783 s each on 16 vCPUs (AMD EPYC, AMD EPYC 9755, Intel Xeon).", "search for the lowest product with the learned potential PET-MAD and D3(BJ), 3 runs (82 to 83 atoms): 188 to 305 s each on 16 vCPUs (AMD EPYC).", "r²SCAN+rVV10 relaxation of a molecule in the DFT code, with the learned potential PET-MAD choosing the steps, 2 runs (1 to 2 atoms): 16 to 28 s each on 8 vCPUs (AMD EPYC).", "r²SCAN+rVV10 single point of a molecule in the DFT code, with a search for lower electronic states, 2 runs (1 to 2 atoms): 18 to 33 s each on 8 vCPUs (AMD EPYC).", "relaxations with the learned potential PET-MAD and D3(BJ) (82 atoms): 224 s on 8 vCPUs (AMD EPYC).", "search for the step's paths with the learned potential PET-MAD and D3(BJ), 2 runs (83 atoms): 608 to 2,188 s each on 16 vCPUs (AMD EPYC, Intel Xeon).", "starts for a second search with the learned potential PET-MAD and D3(BJ), 2 runs (83 atoms): 170 to 299 s each on 8 vCPUs (AMD EPYC).", "searches for saddles and their ends with a learned potential, and not DFT, 2 runs (83 atoms): 56 to 100 s each on one shared H100.", "r²SCAN+rVV10 search for saddles and their ends in the DFT code, with the learned potential PET-MAD choosing the steps, 2 runs (83 atoms): 1,929 to 7,672 s each on 16 vCPUs (AMD EPYC, Intel Xeon 6975P-C).", "rev-vdW-DF2 single point of a molecule in the DFT code, with a search for lower electronic states (1 atoms): 14 s on 8 vCPUs (AMD EPYC).", "RPBE single point of a molecule in the DFT code, with a search for lower electronic states (1 atoms): 9 s on 8 vCPUs (AMD EPYC).", "HSE06-D3(BJ) single point of a molecule in the DFT code, with a search for lower electronic states (1 atoms): 10 s on 8 vCPUs (AMD EPYC).", "rev-vdW-DF2 single point, with a search for lower electronic states, 5 runs (82 to 83 atoms): 86 to 828 s each on 16 vCPUs (AMD EPYC, Intel Xeon).", "RPBE single point, with a search for lower electronic states, 5 runs (82 to 83 atoms): 48 to 254 s each on 16 vCPUs (AMD EPYC, AMD EPYC 9755).", "HSE06-D3(BJ) single point, with a search for lower electronic states, 5 runs (82 to 83 atoms): 1,070 to 2,056 s each on 16 vCPUs (AMD EPYC, Intel Xeon).", "r²SCAN+rVV10 force constants by finite differences in the DFT code, 6 runs (82 to 83 atoms): 950 to 4,774 s each on 16 vCPUs (Intel Xeon).", "r²SCAN+rVV10 force constants by finite differences in the DFT code (1 atoms): 32 s on 8 vCPUs (AMD EPYC).", "search for open lines to the bond with the learned potential PET-MAD and D3(BJ) (83 atoms): 453 s on 16 vCPUs (AMD EPYC).", "r²SCAN+rVV10 search for a direct attack in the DFT code, with the learned potential PET-MAD choosing the steps, 5 runs (83 atoms): 847 to 3,822 s each on 16 vCPUs (AMD EPYC, Intel Xeon).", "first guesses at the step's saddles with the learned potential PET-MAD and D3(BJ) (83 atoms): 256 s on 16 vCPUs (AMD EPYC).", "relaxations with a learned potential, and not DFT (83 atoms): 10 s on one shared H100.", "checks of the proposed structures with the learned potential PET-MAD and D3(BJ) (83 atoms): 13 s on 8 vCPUs (AMD EPYC).", "search for an intact product with the learned potential PET-MAD and D3(BJ) (83 atoms): 414 s on 16 vCPUs (AMD EPYC)."]}